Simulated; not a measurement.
{"formula": "CsTmCdTe3", "space_group": "Cmcm", "property": "relaxed structure and ground state", "method": {"name": "optB86b-vdW", "program": "VASP 6.6.1", "in_general": "The crystal is relaxed with density functional theory in VASP, a plane-wave PAW code, using optB86b-vdW, a nonlocal van der Waals functional, with spin. DFT starts from a learned potential's guess (PET-MAD or PET-OMat) where that lies near the starting structure, and from the starting structure too where the guess goes far. A few collinear magnetic orders are tried wherever a moment survives, and the relaxation keeps the starting symmetry unless such an order lowers it. All this is at 0 K, for perfectly ordered crystals, without zero-point energy, spin–orbit coupling or a Hubbard U. VASP gives the energies, forces and stresses, and our own optimiser moves the atoms and the cell, with the stress corrected for the finite cutoff.", "caveats": ["Tm's empty 4f level may really lie below the conduction band, and narrow the gap.", "Holding 4f in the core can leave false steps in formation energy against La and Lu, which keep it in the valence. We haven't measured them in optB86b-vdW. A frozen 4f shell overstates the lanthanides' contraction. In our r²SCAN tests against measured cells, insulators' volumes were typically 2% too large with Pr or Nd and 1 to 2% too small with Dy to Tm, against 0.5% too large with Y, La or Lu.", "Spin–orbit coupling, which is left out, may narrow this gap. In our tests on 257 tellurides, pooled over methods from PBE and r²SCAN to hybrids and G₀W₀, it took 0.2 eV off the gap in the median, and up to 0.6.", "Our PAW files hold the 4f electrons of Tm in the core, as those of a trivalent ion, so its 4f moments and levels are left out unless a method treats that shell by name."]}, "notes": ["Tm is calculated as trivalent, with its 4f electrons held in the core, so their moment and levels are left out."], "values": {"volume_Å3_per_atom": 36.07, "density_g_per_cm3": 6.12, "formation_energy_eV_per_atom": -1.084, "band_gap_eV": 1.45, "least_direct_gap_eV": 1.47, "magnetic_order_without_4f_moments": "none"}, "structure": {"cell": {"a": 4.446, "b": 16.699, "c": 11.66}, "sites": [["Cs", "4c", 0, 0.2495, 0.25], ["Tm", "4a", 0, 0, 0], ["Cd", "4c", 0, 0.5417, 0.25], ["Te", "4c", 0, 0.9345, 0.25], ["Te", "8f", 0, 0.3754, 0.5418]], "relaxed_in": "optB86b-vdW", "starting_structure": "a measured one from the Crystallography Open Database", "before_relaxation": {"space_group": "Cmcm", "cell": {"a": 4.457, "b": 16.824, "c": 11.696}, "sites": [["Cs", "4c", 0, 0.2519, 0.25], ["Tm", "4a", 0, 0, 0], ["Cd", "4c", 0, 0.5409, 0.25], ["Te", "4c", 0, 0.9363, 0.25], ["Te", "8f", 0, 0.3774, 0.5439]]}}, "measured": ["Measured at an unlisted temperature: a = 4.457 Å, b = 16.824 Å and c = 11.696 Å (Liu et al., Inorganic Chemistry, 2008; COD 4304180). The relaxed volume is 1.3% smaller. In the measured cell, the relaxed fractional coordinates put every atom within 0.05 Å of its measured place."], "notes_on_the_results": {"notes": ["Relaxed CsTmCdTe₃: space group Cmcm, 12 atoms in the primitive cell, 36.07 Å³ per atom, 6.12 g/cm³", "Neighbours: Cs has 8 Te (2 at 3.81, 4 at 3.90 and 2 at 4.00 Å). Tm has 6 Te (4 at 3.08 and 2 at 3.11 Å) [TmTe₆ octahedron, angles 85 to 95°]. Cd has 4 Te (2 at 2.79 and 2 at 2.85 Å) [CdTe₄ tetrahedron, angles 102 to 121°]. Te1 has 2 Cd at 2.85 Å, 2 Tm at 3.11 Å and 2 Cs at 3.81 Å. Te2 has 1 Cd at 2.79 Å, 2 Tm at 3.08 Å and 3 Cs (2 at 3.90 and 1 at 4.00 Å). The shortest Tm–Cd distance is 3.73 Å.", "Formation energy: −1.084 eV per atom, from bcc Cs (space group Im-3m), hcp Tm (space group P6_3/mmc), hcp Cd (space group P6_3/mmc) and trigonal Te (space group P3_121).", "Holding 4f in the core can leave false steps in formation energy against La and Lu, which keep it in the valence. We haven't measured them in optB86b-vdW. A frozen 4f shell overstates the lanthanides' contraction. In our r²SCAN tests against measured cells, insulators' volumes were typically 2% too large with Pr or Nd and 1 to 2% too small with Dy to Tm, against 0.5% too large with Y, La or Lu. Tm's empty 4f level may really lie below the conduction band, and narrow the gap.", "Magnetism: no moments survive from a start with parallel spins. Tm's 4f moment is left out, since its 4f electrons are held in the core.", "Band gap (optB86b-vdW): 1.45 eV, indirect, from Γ to the zone-boundary point k = (0, 1, 0). The least direct gap is 1.47 eV, at Γ. Spin–orbit coupling, which is left out, may narrow this gap. In our tests on 257 tellurides, pooled over methods from PBE and r²SCAN to hybrids and G₀W₀, it took 0.2 eV off the gap in the median, and up to 0.6. Here k is in the reciprocal axes of the conventional cell."]}, "run_times": {"this_calculation": ["VASP, optB86b-vdW single point (12 atoms, 12 k-points, spin-polarised, light settings): 60 s on 16 vCPUs (Intel Xeon).", "The learned potential PET-OMat, finite-difference Hessian to precondition DFT's relaxation, 2 runs (12 atoms): 9 to 10 s each on 4 vCPUs (AMD EPYC).", "VASP, optB86b-vdW relaxation, 2 runs (12 atoms): 4.1 min (12 k-points, 4 steps) and 4.9 min (81 k-points, 3 steps) on 16 vCPUs.", "VASP, optB86b-vdW single point with band energies (12 atoms, 24 k-points, bands at 56 k-points): 3.6 min on 16 vCPUs (AMD EPYC).", "Together these used 3.7 vCPU-hours."]}}